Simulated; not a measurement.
{"formula": "MgCr2O4", "space_group": "Fd-3m", "property": "relaxed structure and ground state", "method": {"name": "revPBE", "program": "dft", "in_general": "The crystal is relaxed with density functional theory in a plane-wave PAW code, using revPBE, a GGA functional, with spin. DFT starts from a learned potential's guess (PET-MAD or PET-OMat) where that lies near the starting structure, and from the starting structure too where the guess goes far. A few collinear magnetic orders are tried wherever a moment survives, and the relaxation keeps the starting symmetry unless such an order lowers it. All this is at 0 K, for perfectly ordered crystals, without zero-point energy, spin–orbit coupling, a Hubbard U or long-range dispersion forces."}, "structure": {"origin_choice": 2, "cell": {"a": 8.449}, "sites": [["Mg", "8a", 0.125, 0.125, 0.125], ["Cr", "16d", 0.5, 0.5, 0.5], ["O", "32e", 0.2613, 0.2613, 0.2613]], "relaxed_in": "revPBE", "starting_structure": "a measured one from the Crystallography Open Database", "before_relaxation": {"space_group": "Fd-3m", "origin_choice": 2, "cell": {"a": 8.327}, "sites": [["Mg", "8a", 0.125, 0.125, 0.125], ["Cr", "16d", 0.5, 0.5, 0.5], ["O", "32e", 0.2589, 0.2589, 0.2589]]}}, "values": {"volume_Å3_per_atom": 10.77, "density_g_per_cm3": 4.24, "formation_energy_eV_per_atom": -2.098, "band_gap_eV": 1.81, "least_direct_gap_eV": 1.81, "magnetic_order": "antiferromagnetic", "net_spin_moment_μB_per_formula_unit": 0.0, "largest_atomic_spin_moment_μB": 2.38}, "measured": ["Measured at an unlisted temperature: a = 8.329 Å (Tarantino et al., IUCrJ, 2016; COD 1543900). The relaxed volume is 4.4% larger. In the measured cell, the relaxed fractional coordinates put every atom within 0.01 Å of its measured place.", "The calculation began from the structure of COD 1533115 (Ehrenberg et al., Powder Diffraction 17, 230, 2002)."], "notes_on_the_results": {"notes": ["Relaxed MgCr₂O₄: space group Fd-3m, 14 atoms in the primitive cell, 10.77 Å³ per atom, 4.24 g/cm³", "Neighbours: Mg has 4 O at 1.99 Å [MgO₄ tetrahedron]. Cr has 6 O at 2.02 Å [CrO₆ octahedron, angles 84 to 96°]. O has 1 Mg at 1.99 Å and 3 Cr at 2.02 Å. The shortest Cr–Cr distance is 2.99 Å, Mg–Cr 3.50 Å and Mg–Mg 3.66 Å.", "Formation energy: −2.098 eV per atom, from hcp Mg (space group P6_3/mmc), antiferromagnetic bcc Cr (space group Im-3m) and O₂ molecules.", "Magnetism: antiferromagnetic, with no net moment. Spins are opposed in 2/3 of the Cr–Cr pairs at 2.99 Å. The spins form (210) layers 0.9 Å apart, two up and two down. The moments within atomic spheres, whose radii are about 0.4 of each atom's shortest bond and so grow with it, are Cr ±2.38 μB.", "This is the lowest state found from six collinear starts. On the structure relaxed from parallel spins, rougher runs with fewer k-points give the states these energies in meV per Cr, by the share of Cr–Cr pairs that are opposed: this order (2/3 at 3.00 Å and 1/3 at 5.19 Å), −48; 2/3 at 3.00 Å and 2/3 at 5.19 Å, −45; half at 3.00 Å and half at 5.19 Å, −34; 1/3 at 3.00 Å and 2/3 at 5.19 Å, −25; parallel, 0. With each relaxed and with the full k-points, this state lies 55 meV per Cr below parallel spins. The list leaves out the state without moments, which lies at +1483.", "This order strains the crystal by up to 0.5% and shifts atoms by up to 0.02 Å, which is averaged out in the structure above.", "Band gap (revPBE): 1.81 eV, direct. That is in the zone of the magnetic cell, which is twice as large as the crystal's primitive cell and folds its bands."]}, "run_times": {"this_calculation": ["The learned potential PET-OMat, first guess at the structure, which DFT may not use (14 atoms): 10 s on 4 vCPUs (Intel Xeon).", "revPBE single point, 9 runs: from 3 s (14 atoms, 4×4×4 k-mesh, light settings) to 9 s (28 atoms, 32 k-points, spin-polarised, light settings) on 4 vCPUs (AMD EPYC), summing to 43 s.", "revPBE single point (28 atoms, 150 k-points, spin-polarised): 10 s on 16 vCPUs (AMD EPYC).", "revPBE relaxation (14 atoms, 4×4×4 k-mesh, spin-polarised, 5 steps): 7 s on 4 vCPUs (AMD EPYC).", "revPBE relaxation, 2 runs (28 atoms, 36 k-points, spin-polarised, 5 steps): 10 s each on 16 vCPUs (AMD EPYC).", "revPBE single point with band energies, 3 runs (28 atoms, 150 k-points, spin-polarised): from 25 s (bands at 34 k-points) to 49 s (bands at 65 k-points) on 16 vCPUs (Intel Xeon), summing to 1.7 min.", "Together these used 39 vCPU-minutes."]}}